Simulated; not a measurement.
{"formula": "Rb3Ho3ThTe8", "space_group": "R-3m", "property": "refractive index and optical absorption", "method": {"name": "r²SCAN+rVV10 by independent particles, moved to HSE06's gap, without excitons, local fields, phonons or spin–orbit coupling", "program": "our DFT code", "known_error": "We have no test with 4f electrons held in the core, and in our tests on 54 other crystals with direct gaps over 1.2 eV, it missed the refractive index measured below the gap by 3% on average."}, "notes": ["If p, d or f levels of Te form a band edge, spin–orbit coupling mixes them, which can brighten a weak or forbidden transition, though not one that parity forbids, and can shrink the spread between polarisations. The 4f electrons of Ho are held in the core, so every transition from or to them is missing, and the real crystal can absorb light below these onsets.", "Spin–orbit coupling, which is left out, may lower the onsets.", "The onsets share the error of HSE06's gap. In our tests on six semiconductors with 4f electrons in the core, HSE06's gap was narrower than the measured one, mostly an edge of absorption, by 0.35 eV on average and by up to 0.6.", "The remaining notes are on the crystal's structure and ground state.", "Ho is calculated as trivalent, with its 4f electrons held in the core, so their moment and levels are left out. Its PAW file is pslibrary's, regenerated with an added f projector that was set by agreement with VASP.", "The ground state leaves out spin–orbit coupling, which may narrow its gap.", "The gap in r²SCAN+rVV10 is typically 20 to 30% too narrow, by our tests."], "caution": "Some of these results are doubtful; see the notes after them.", "values": {"refractive_index_at_long_wavelengths": 2.5, "electronic_permittivity": 6.24, "refractive_index_at_589_nm": 2.85, "refractive_index_at_589_nm_by_polarisation": {"across c": 2.98, "along c": 2.57}, "birefringence_at_long_wavelengths": 0.211, "birefringence_at_589_nm": 0.41, "abbe_number": null, "onset_of_direct_absorption_at_1_per_μm_eV": 2.57, "onset_above_band_gap_eV": 0.67, "onset_of_direct_absorption_at_10_per_μm_eV": 2.77, "direct_absorption_at_589_nm_per_μm": 0.069, "efficiency_of_an_ideal_solar_cell_0.5_μm_thick_by_direct_absorption_percent": 10.1}, "structure": {"cell": {"a": 8.874, "c": 25.606}, "sites": [["Rb", "9d", 0.5, 0, 0.5], ["Ho", "9e", 0.5, 0, 0], ["Th", "3a", 0, 0, 0], ["Te", "6c", 0, 0, 0.2668], ["Te", "18h", 0.1627, 0.8373, 0.5988]], "relaxed_in": "r²SCAN+rVV10", "starting_structure": "a calculated one from the Alexandria database"}, "ground_state": {"method": "r²SCAN+rVV10", "program": "our DFT code", "energy_above_hull_meV_per_atom": 7, "magnetic_order_without_4f_moments": "none"}, "notes_on_the_results": {"notes": ["Every transition is moved up by 0.31 eV, which makes the least direct gap 1.90 eV, as in HSE06. That is also its band gap.", "The transition across r²SCAN+rVV10's least direct gap, at Γ, is forbidden or nearly so: its Kane energy 2|p|²/m is under 0.01 eV. The first transition at that point whose mean Kane energy is 1 eV or more lies 0.73 eV higher.", "Direct absorption that is under 1 per μm, but can still matter in a thick piece, begins at the least direct gap of 1.90 eV.", "Some polarisation reaches 1 per μm at 2.55 eV, and at 2.76 eV all of them do, a spread of 0.21 eV. By axis, it is first reached at 2.55 eV across c and 2.76 eV along c.", "Up to 9 eV, the mean ε₂, smoothed by 0.1 eV, has peaks of 10 at 3.0 eV and 8.0 at 5.6 eV.", "Light of 589 nm lies above the direct gap, so the index there is the real part of a complex one, which we haven't tested and which can change fast with the wavelength. The mean index rises by 0.5231 from 656 to 486 nm, for an Abbe number of 3.5, which doesn't count, since the crystal absorbs at or near those wavelengths.", "Sunlight (AM1.5G) offers 17.0 mA/cm² above the band gap of 1.90 eV, of which a film 500 nm thick on a mirror, with no reflection at its front, absorbs 7.0. With only the radiative loss of a perfect absorber with that gap, a film's efficiency would be 10.1%."]}, "run_times": {"this_property": ["Our DFT code, HSE06 single point with band energies (15 atoms, 16 k-points, bands at 2 k-points): 3.7 min on 16 vCPUs (Intel Xeon).", "Our DFT code, r²SCAN+rVV10 single point with independent-particle optics (15 atoms, 50 k-points, 225 bands, k·p interpolation between the k-points): 3.2 min on 4 vCPUs (Intel Xeon).", "Our DFT code, r²SCAN+rVV10 single point with independent-particle optics (15 atoms, 50 k-points, 1 k-point for the optics, 60 empty bands): 2.1 min on 4 vCPUs (Intel Xeon).", "Together these used 81 vCPU-minutes."]}}